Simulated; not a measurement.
{"formula": "LaB6", "space_group": "Pm-3m", "property": "a first look at the mean thermal expansion and, from orthorhombic up, each axis's", "method": {"name": "quasi-harmonic phonons in a learned potential, starting from the crystal as relaxed in r²SCAN", "program": "the learned potential PET-MAD", "settings": {"potential": "PET-MAD"}, "run_in": "PET-MAD", "by_quantity": ["bulk modulus: PET-MAD, Reuss's bound at 300 K, on a structure that the potential relaxed and DFT didn't", "Grüneisen parameter, linear thermal expansion: PET-MAD, quasi-harmonic to first order, on a structure that the potential relaxed and DFT didn't, at 300 K", "heat capacity: PET-MAD, quasi-harmonic to first order, at constant pressure, on a structure that the potential relaxed and DFT didn't, at 300 K", "mean linear thermal expansion: PET-MAD, quasi-harmonic to first order, on a structure that the potential relaxed and DFT didn't"], "in_general": "The potential, not DFT, relaxes the crystal, whose phonons are calculated with it pulled and pushed. Grüneisen's relation gives the expansion, at the volume of 0 K. A potential's phonons can change erratically with strain. Which axis expands most is often wrong. The potential gives the forces and stresses. Our own scripts relax the crystal and take its compliance and force constants by finite differences, phonopy interpolates those, and the scripts sum over the modes.", "caveats": ["This first-order formula was chosen here over the full quasi-harmonic one because it matched measured expansions better, and this crystal may have been among those compared."]}, "values": {"mean_linear_thermal_expansion_at_300_K_by_a_learned_potential_in_10⁻⁶/K": 8.8, "mean_linear_thermal_expansion_from_300_to_1000_K_by_a_learned_potential_in_10⁻⁶/K": 11.3, "mean_Grüneisen_parameter_at_300_K_by_a_learned_potential": 1.41, "thermal_pressure_coefficient_at_300_K_by_a_learned_potential_in_MPa/K": 3.43, "Reuss_bulk_modulus_at_300_K_by_a_learned_potential_in_GPa": "130.7 (and 130.5 at 0 K without vibrations)", "heat_capacity_at_constant_pressure_at_300_K_by_a_learned_potential_in_J/(K·mol_of_atoms)": 15.6, "thermal_expansion_along_a_at_300_K_by_a_learned_potential_in_10⁻⁶/K": 8.8, "thermal_expansion_along_b_at_300_K_by_a_learned_potential_in_10⁻⁶/K": 8.8, "thermal_expansion_along_c_at_300_K_by_a_learned_potential_in_10⁻⁶/K": 8.8}, "structure": {"cell": {"a": 4.153}, "sites": [["La", "1a", 0, 0, 0], ["B", "6f", 0.2, 0.5, 0.5]], "relaxed_in": "r²SCAN", "starting_structure": "a measured one from the Crystallography Open Database"}, "notes_on_the_results": {"notes": ["Thermal expansion, quasi-harmonic to first order, in the learned potential PET-MAD, which learned r²SCAN. The potential itself relaxed the crystal, to 10.38 Å³ per atom, and every value here is for that structure, which DFT didn't relax. The phonons are on a dense mesh, with the crystal pulled and pushed a little. It leaves out electrons, spins, defects, melting and other changes of phase, and any anharmonicity beyond the modes' shift with strain.", "At 300 K the mean linear coefficient is 8.8 × 10⁻⁶/K. The mean coefficient is 4.6 at 100 K, 6.9 at 200 K, 10.0 at 400 K, 10.8 at 500 K, 11.8 at 700 K, 12.3 at 1000 K and 12.6 at 1300 K, and averages 11.3 from 300 to 1000 K. The modes and the stiffness are kept as at 0 K, so a real crystal's coefficient usually rises further when hot.", "At 300 K the coefficient is the mean Grüneisen parameter, 1.41, times the heat capacity, 2.43 J/(K cm³), over three times the bulk modulus, 130.6 GPa by Reuss's bound, all at the volume that zero-point motion gives at 0 K. The first two multiply to the thermal pressure coefficient, by which the pressure rises at fixed volume: 3.43 MPa/K.", "The lowest third of the modes, at 196 cm⁻¹ on average and with 57% of their kinetic energy on B, have a Grüneisen parameter of 1.90, and add 5.8 × 10⁻⁶/K to the mean coefficient. For the middle third (514 cm⁻¹, 100% on B) those are 0.82 and 1.7, and for the highest (821 cm⁻¹, 100% on B) 1.14 and 1.2.", "Zero-point motion changes the static crystal's volume by +1.25%, and warming to 300 K by a further +0.49%. That takes the bulk modulus from the static crystal's 130.5 GPa to 130.7. The heat capacity at 300 K is 15.4 J/(K·mol of atoms) at constant volume, and 15.6 at constant pressure."]}, "run_times": {"this_calculation": ["The learned potential PET-MAD, relaxation (7 atoms): 19 s on 4 vCPUs (AMD EPYC).", "The learned potential PET-MAD, relaxation, and quasi-harmonic phonons in supercells (7-atom unit cell): 1.7 min on 4 vCPUs (AMD EPYC).", "Together these used 7.9 vCPU-minutes."]}}